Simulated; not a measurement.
{"formula": "Ba3PdAu", "space_group": "C2/m", "property": "plasma frequency and Fermi velocity", "method": {"name": "r²SCAN", "program": "The DFT code and BoltzTraP2 26.3.1", "known_error": "In our tests on 28 metals, its plasma frequencies missed the measured ones by 13% in the median and were mostly too high, most of all in the magnets Fe and FeSn, at 1.7 and 2.6 times the measured."}, "notes": ["BoltzTraP2 interpolated the bands from 1214 irreducible k-points. The sums over the Fermi surface are at 300 K, without spin–orbit coupling. The plasma frequency is Drude's, unscreened. All electrons are taken to have one mean free path λ, which isn't calculated. Correlations that make electrons heavier are left out."], "caution": "The crystal's structure or ground state is in some doubt; see the notes after the results.", "values": {"plasma_frequency_eV": 2.52, "rms_fermi_velocity_1e5_m_per_s": 3.68, "resistivity_times_mean_free_path_1e-16_ohm_m2": 30.7, "lowest_plasma_frequency_eV": 2.4, "highest_plasma_frequency_eV": 2.65, "resistivity_times_mean_free_path_along_best_axis_1e-16_ohm_m2": 27.2, "resistivity_times_mean_free_path_along_worst_axis_1e-16_ohm_m2": 34.0}, "structure": {"cell": {"a": 16.823, "b": 5.498, "c": 9.483, "beta": 124.3}, "sites": [["Ba", "4i", 0.0859, 0, 0.4258], ["Ba", "4i", 0.2459, 0, 0.2364], ["Ba", "4i", 0.4151, 0, 0.0896], ["Pd", "4i", 0.1595, 0, 0.824], ["Au", "4i", 0.3394, 0, 0.6725]], "relaxed_in": "r²SCAN", "starting_structure": "a calculated one from the Alexandria database"}, "ground_state": {"method": "r²SCAN", "program": "dft", "energy_above_hull_meV_per_atom": 28, "magnetic_order": "none"}, "notes_on_the_results": {"notes": ["The plasma frequency is 2.65 eV at 4° from the normal to the bc plane, 2.51 along b and 2.40 at 4° from c, with a root mean square of 2.52. On their own k-mesh, these sums have 0.65 states per eV and atom at the Fermi level.", "The resistivity times λ is 27.2 × 10⁻¹⁶ Ω m² at 10° from the normal to the bc plane, 31.6 along b and 34.0 at 10° from c, with a harmonic mean of 30.7.", "The remaining notes are on the crystal's structure and ground state.", "The crystal's relaxation moved far from the starting structure."]}, "run_times": {"this_property": ["r²SCAN single point with band energies, 7 runs (10 atoms, 135 k-points): from 16 s (bands at 64 k-points) to 66 s (bands at 1,214 k-points) on 16 vCPUs (AMD EPYC), summing to 4.3 min.", "BoltzTraP2, band interpolation and Boltzmann transport, 4 runs (10 atoms, 6 bands): from 3 s (64 irreducible k-points) to 9 s (1,214 irreducible k-points) on 4 vCPUs (AMD EPYC), summing to 19 s.", "Together these used 70 vCPU-minutes."]}}